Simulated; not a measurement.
{"formula": "CdZn3S4", "space_group": "P-43m", "property": "point defect", "of": {"defect": "S vacancy"}, "method": {"name": "HSE06 supercell at one k-point, with the atoms held where r²SCAN left them after a search in PBEsol, and corrected for its size", "program": "VASP 6.6.1, with our DFT code for the band gap and the permittivities, and pydefect 0.10.1 for the correction", "known_error": "Seven anion vacancies' levels were 0.5 eV from measured ones on average."}, "notes": ["Only the nearest neighbours are listed, so longer bonds may be left out.", "The remaining notes are on the crystal's structure and ground state.", "The gap in r²SCAN is typically 20 to 30% too narrow, by our tests."], "caution": "Some of these results are doubtful; see the notes after them.", "values": {"host_band_gap_eV": 2.94, "stable_charges": [2, 0], "transition_levels": [{"charges": "+2/0", "above_valence_band_eV": 1.53, "below_conduction_band_eV": 1.41}]}, "structure": {"cell": {"a": 5.511}, "sites": [["Cd", "1a", 0, 0, 0], ["Zn", "3c", 0, 0.5, 0.5], ["S", "4e", 0.2625, 0.2625, 0.2625]], "relaxed_in": "r²SCAN", "starting_structure": "a calculated one from the Materials Project"}, "ground_state": {"method": "r²SCAN", "program": "our DFT code", "energy_above_hull_meV_per_atom": 18, "magnetic_order": "none"}, "notes_on_the_results": {"notes": ["Charges from +2 to −4 were calculated, in a supercell of 48 atoms whose images lie 9.5 Å apart. There, at one mean-value k-point, away from Γ, VASP relaxed 19 defect structures with PBEsol, and then, with r²SCAN, the best at each charge that the defect held. A relaxation stops, often at its first step in the second functional, once it is predicted to gain under 4 meV more in the first or 8 meV in the second, and that gain is counted. One that runs out of steps may have up to 50 meV left. The size correction (after Kumagai and Oba) uses a static permittivity of 8.8.", "VASP then ran HSE06 on five of the defect's structures and on the perfect cell, with the atoms held. Those are the states that were stable in r²SCAN or might become so, and the hybrid hasn't tested any other charge. The valence-band top is the perfect cell's highest level, moved by r²SCAN's step from its k-point to the true top, and the gap of 2.9 eV is HSE06's by our DFT code.", "As the Fermi level rises through the gap, the defect's charge goes from +2 to 0. (+2/0) lies 1.53 eV above the valence-band top and 1.41 eV below the conduction-band bottom. It takes more than one electron at once (negative U), and there the charge +1 lies 0.30 eV higher. No negative state was found to be stable in the gap (though the crossing (0/−1) lies only 0.07 eV inside the conduction band).", "Counting from the valence-band top, the study from r²SCAN's energies, in the same gap, has (+2/0) at 1.45 eV; (0/−2) at 2.89 eV.", "At a charge of +2, its 3 nearest Zn (at first 2.35 Å away) move about 0.6 Å outwards, and its nearest Cd (at first 2.51 Å away) moves about 0.45 Å outwards. At a charge of 0, one Cd atom nearby moves 1.0 Å towards the site, and then has 3 S at 2.75 to 2.79 Å and 2 Zn at 2.96 Å.", "HSE06 often makes so wide a gap too narrow, by a few tenths of an eV or, in the widest, by over 2 eV, so levels may lie further from one edge or both than is given, and one just inside the true gap may be missed."]}, "run_times": {"this_property": ["Our DFT code, r²SCAN single point (8 atoms, 54 k-points): 9 s on 4 vCPUs (Intel Xeon).", "Our DFT code, HSE06 single point with band energies (8 atoms, 54 k-points, bands at 1 k-point): 18 s on 16 vCPUs (AMD EPYC).", "Our DFT code, r²SCAN single point with band energies (8 atoms, 108 k-points, bands at 4 k-points): 9 s on 4 vCPUs (AMD EPYC).", "Our DFT code, r²SCAN DFPT Γ-point phonons, permittivity and Born charges with their ground state (8 atoms, 5×5×5 k-mesh, further k-points of its own for the field's response): 16 s on 16 vCPUs (AMD EPYC).", "pydefect, finite-size charge corrections, 26 runs: 2 to 4 s each on 4 vCPUs, summing to 59 s.", "Its runs, timed or not, include those on the perfect crystal, and the semilocal search for the defect's structures."]}}